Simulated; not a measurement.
{"formula": "NdRhSi3", "space_group": "I4mm", "property": "phonon-limited electrical resistivity", "method": {"name": "Harmonic phonons and their coupling to the electrons by linear response in r²SCAN, without spin–orbit coupling, and then the Boltzmann equation, whose result our own script scales to the converged plasma energy", "program": "our DFT code", "known_error": "In our tests it gave 0.35 to 1.6 times the measured resistivities of 37 compounds, and typically 0.85 times, but no crystal in those tests has 4f moments."}, "notes": ["The mesh of phonons stands for a supercell 12 Å wide. The electrons' smearing of 0.4 eV, with which the phonons were calculated, can hide a weak charge-density wave. For the sums over the Fermi surface, the phonons and their coupling were interpolated onto a much denser mesh.", "The resistivity that is given without an axis is the inverse of the conductivity's mean over directions, the mean free path is a mean too, and the plasma energy a root mean square.", "The 4f moments of Nd, which would scatter the carriers too, are left out.", "In our tests on 20 superconductors, λ in r²SCAN was typically 1.5 times the value inferred from experiment.", "The remaining notes are on the crystal's structure and ground state.", "Nd is calculated as trivalent, with its 4f electrons held in the core, so their moment and levels are left out. Its PAW file is pslibrary's, regenerated with an added f projector that was set by agreement with VASP."], "values": {"resistivity_300K_microohm_cm": 30, "resistivity_by_axis_300K_microohm_cm": {"a": 28, "c": 35}, "resistivity_rise_300K_percent_per_K": 0.38, "resistivity_77K_microohm_cm": 3.8, "resistivity_of_8nm_wire_along_best_of_three_axes_300K_microohm_cm": 45, "current_weighted_mean_free_path_300K_nm": 6.5, "drude_lifetime_300K_fs": 8.7, "electronic_thermal_conductivity_by_wiedemann_franz_300K_W_per_m_K": 25, "plasma_energy_eV": 4.4, "plasma_energy_by_axis_eV": {"a": 4.6, "c": 3.9}, "root_mean_square_fermi_speed_1e6_m_per_s": 0.63, "states_of_both_spins_at_fermi_level_per_eV_per_atom": 0.32, "electron_phonon_coupling_lambda": 0.51, "transport_electron_phonon_coupling": 0.5, "phonon_energy_below_which_half_of_the_transport_coupling_lies_meV": 17, "phonon_energy_below_which_half_of_the_resistivity_at_77K_lies_meV": 15}, "structure": {"cell": {"a": 4.226, "c": 9.814}, "sites": [["Nd", "2a", 0, 0, 0], ["Rh", "2a", 0, 0, 0.3448], ["Si", "2a", 0, 0, 0.5856], ["Si", "4b", 0, 0.5, 0.2366]], "relaxed_in": "r²SCAN", "starting_structure": "a calculated one from the Materials Project"}, "ground_state": {"method": "r²SCAN", "program": "our DFT code", "energy_above_hull_meV_per_atom": 0, "magnetic_order_without_4f_moments": "none"}, "notes_on_the_results": {"notes": ["In μΩ cm, the resistivity is 1207 times the transport coupling, λ_tr, over the square of the plasma energy in eV, times 0.92 for how fully 300 K excites the phonons, and times 1.00 for the rest: the current favours the states that scatter least, and the bands change within kT of the Fermi level. The rise with temperature and the value at 77 K are by Ziman's formula, which at 77 K lay 10 to 80% above the full Boltzmann equation in our tests.", "The wire is a square one along a, the best of three directions at right angles, whose walls scatter every electron diffusely. Wires in other directions may differ: in our two tests on cubic metals, they gave up to 7% more in NiAl, and about twice as much in ReO₃.", "The mean free path isn't scaled to the converged plasma energy, and its convergence with the mesh for the Fermi surface wasn't checked. With an eighth of the points on the mesh for the Fermi surface, the resistivity comes out 1% higher, and the wire's differs by 1%. The full mesh's density of states is within 3% of the converged one. The phonons' own mesh wasn't refined. At q = (0.5, 0, 0.5) in the reciprocal axes of the cell that is given, where a distortion would double the primitive cell, the phonons are merely interpolated, so an instability there could be missed."]}, "run_times": {"this_property": ["Our DFT code, r²SCAN single point, 2 runs (5 atoms): 7 s (128 k-points) and 11 s (972 k-points) on 4 vCPUs (Intel Xeon).", "Our DFT code, r²SCAN relaxation (5 atoms, 512 k-points, 3 steps): 15 s on 4 vCPUs (Intel Xeon).", "Our DFT code, r²SCAN DFPT electron–phonon coupling with its ground state, Boltzmann resistivity and Eliashberg equations (5 atoms, 432 k-points, 16-point q-mesh, 8,192-point fine k- and q-mesh): 44 min on 16 vCPUs (Intel Xeon).", "Together these used 12 vCPU-hours."]}}